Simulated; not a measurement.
{"guest": "As", "face": "NiAl(100)", "about": "As in place of Ni, from the face inwards. That bears on whether it gathers at the face of a growing film of NiAl, or is buried in it. The face was cut from the crystal with a = 2.88 Å, with Al outermost.", "method": "Plane-wave PAW DFT in VASP 6.6.1, with its usual datasets at 450 eV. rev-vdW-DF2 made the structures, from the proposals of the learned potential PET-MAD. RPBE, BEEF-vdW and r²SCAN+rVV10 are single points on those, with all lengths scaled to each one's own lattice. The face is an ideal one, in a small cell with no other defect, and energies are electronic unless they say otherwise. The slab is Al40Ni32, 11.5 Å thick with its lowest 24 atoms held, in a cell of 0.66 nm² by 25 Å. Its k-mesh is 3×3 for structures and 4×4 shifted for energies, which are extrapolated from a Gaussian smearing of 0.2 eV, and have a dipole correction. The slab's runs have no spin, and each state was tested for a magnet from one start in rev-vdW-DF2. Against rev-vdW-DF2's, lengths are +1.3% in RPBE, +0.7% in BEEF-vdW, -0.7% in r²SCAN+rVV10. The guest is counted from AsH3 less 3/2 H2, in the gas, and the atom that it replaces from ferromagnetic solid Ni, which needn't be in equilibrium with this compound.", "search": "One Ni atom was replaced in each of 2 of its planes. At each site, PET-MAD relaxed 32 starts up to 1.5 Å off the site, and DFT the lowest one or two that stayed within 2.4 Å of it and left the other atoms on theirs. Any structure in which whole planes of the film had slid was set aside, even if lower, since these values are for the unfaulted film. The guest may be lower between the atoms, on top of the face, or where a neighbour has filled the site, none of which is sought here, and nor is any barrier.", "known_errors": ["Our check against measurements, mostly quoted ones, had only lone atoms in pure metals, with no halogen and only two on a lattice site. It added the interstitials' zero-point energies. For the deepest H's energy against the enthalpy of solution in the bulk, in 14 cases (H), rev-vdW-DF2 was off by a mean 0.11 eV (24% of their mean size), and by 21% in the changes between them, which met our mark. The first figure is 42% in RPBE, 52% in BEEF-vdW and 23% in r²SCAN+rVV10. For the face's state against the deepest, beside the enthalpy of segregation, in 15 cases (C, S, Si and H), rev-vdW-DF2 was off by a mean 0.29 eV (23% of their mean size), and by 56% in the changes between them, which missed our mark. The first figure is 25% in RPBE, 25% in BEEF-vdW and 30% in r²SCAN+rVV10. Those on a lattice site were off by 0.70 eV (50%) and 0.75 eV (79%), against measurements that we had marked beforehand as weak.", "In random samples, the differences between a case's states and tops moved by a mean 0.01 eV (1% of their mean size) and at most 0.10 eV, in 174 cases, with two more k-points each way in rev-vdW-DF2. Lone atoms' formation energies then moved by a mean 0.01 eV (1% of their mean size) and at most 0.14 eV, in 171 cases. The Bader charges' grid wasn't tested.", "Our DFT code, a second code with its own datasets, differed on the energies between states and tops by a mean 0.02 eV (1% of their mean size) and at most 0.14 eV, in 122 cases, and in r²SCAN+rVV10 by a mean 0.02 eV (1% of their mean size) and at most 0.15 eV, in 122 cases. It didn't repeat the formation energies.", "On lattice sites, a larger slab moved those differences in rev-vdW-DF2 by a mean 0.11 eV (13% of their mean size) and at most 0.53 eV, in 18 cases, and the formation energies by a mean 0.09 eV (5% of their mean size) and at most 0.59 eV, in 20 cases.", "Between the atoms, a larger slab moved those differences in rev-vdW-DF2 by a mean 0.08 eV (4% of their mean size) and at most 0.37 eV, in 9 cases, and the formation energies by a mean 0.05 eV (4% of their mean size) and at most 0.20 eV, in 9 cases.", "With three times the starts, on the same potential, 1 of 119 states and 1 of 15 tops were new or over 0.05 eV lower."], "sites": [{"site_under_the_outermost_atoms_Å": 1.4, "the_guest_lies": "in the site", "formation_energy_eV": {"rev-vdW-DF2": 1.55, "RPBE": 1.96, "BEEF-vdW": 1.7, "r²SCAN+rVV10": 2.07, "range": "0.52 eV, 29% of their mean size", "signs": "agree"}, "energy_over_that_at_4.3_Å_eV": {"rev-vdW-DF2": -0.36, "RPBE": -0.34, "BEEF-vdW": -0.36, "r²SCAN+rVV10": -0.28, "range": "0.08 eV, 24% of their mean size", "signs": "agree"}, "in_rev-vdW-DF2": {"move_off_the_site_Å": 0.14, "height_over_the_clean_face's_outermost_atoms_Å": -1.49, "nearest_neighbours_Å": {"Al": [2.58, 2.59, 2.61, 2.61, 2.67, 2.67, 2.68, 2.68], "Ni": [2.64, 2.83, 2.9, 2.91, 2.94]}, "bader_charge_e": -1.58, "largest_move_of_a_film_atom_Å": 0.27, "it_and_its_neighbours_Å": "As 0.00 0.00 -1.49; Al 2.19 0.03 -2.86; Al -0.04 -2.20 -2.86; Al -0.03 2.22 -2.85; Al -2.23 0.02 -2.85; Ni -0.03 0.02 -4.13; Al -0.04 -2.01 0.27; Al 2.01 0.04 0.27; Al -2.04 0.02 0.24; Al -0.03 2.03 0.25; Ni 2.00 -2.00 -1.33; Ni 2.02 2.08 -1.34; Ni -2.08 -2.03 -1.35; Ni -2.08 2.07 -1.33"}}, {"site_under_the_outermost_atoms_Å": 4.3, "the_guest_lies": "in the site", "formation_energy_eV": {"rev-vdW-DF2": 1.91, "RPBE": 2.3, "BEEF-vdW": 2.07, "r²SCAN+rVV10": 2.35, "range": "0.44 eV, 20% of their mean size", "signs": "agree"}, "in_rev-vdW-DF2": {"move_off_the_site_Å": 0.24, "height_over_the_clean_face's_outermost_atoms_Å": -4.06, "nearest_neighbours_Å": {"Ni": [2.5, 2.89, 2.9, 2.91, 2.91], "Al": [2.64, 2.64, 2.64, 2.64, 2.66, 2.67, 2.67, 2.67]}, "bader_charge_e": -1.4, "largest_move_of_a_film_atom_Å": 0.39, "it_and_its_neighbours_Å": "As 0.00 0.00 -4.06; Ni 0.00 0.00 -1.56; Al 2.24 0.00 -2.66; Al -0.01 -2.24 -2.67; Al -0.01 2.24 -2.67; Al -2.25 0.00 -2.67; Al 2.07 0.00 -5.74; Al -0.01 -2.07 -5.74; Al -0.01 2.08 -5.74; Al -2.08 0.00 -5.74; Ni 2.04 -2.04 -4.22; Ni 2.04 2.05 -4.22; Ni -2.06 -2.05 -4.22; Ni -2.06 2.05 -4.22"}}], "doubts": ["Some of these results are doubtful; see the notes after them."], "notes_on_the_results": {"doubts": ["The clean slab may be a magnet, as its test with spin gave no usable energy.", "The state at 1.4 Å isn't the lowest that was found. A structure with the guest over 2.4 Å from the site lies 3.29 eV lower, in rev-vdW-DF2 on the structures' mesh, and such structures weren't sought for themselves."]}, "run_times": ["rev-vdW-DF2 single points on a crystal at several volumes in VASP, 2 runs (1 to 2 atoms): 356 to 381 s each on 16 vCPUs (AMD EPYC).", "RPBE single points on a crystal at several volumes in VASP, 2 runs (1 to 2 atoms): 28 to 41 s each on 16 vCPUs (AMD EPYC).", "BEEF-vdW single points on a crystal at several volumes in VASP, 2 runs (1 to 2 atoms): 380 to 385 s each on 16 vCPUs (AMD EPYC).", "r²SCAN+rVV10 single points on a crystal at several volumes in VASP, 2 runs (1 to 2 atoms): 86 to 106 s each on 16 vCPUs (AMD EPYC).", "a search with the learned potential PET-MAD, 3 runs (72 atoms): 48 to 90 s each on 16 vCPUs (AMD EPYC, Intel Xeon).", "rev-vdW-DF2 relaxation of a slab in VASP, with the learned potential PET-MAD choosing the steps, 5 runs (72 atoms): 341 to 803 s each on 16 vCPUs (AMD EPYC, Intel Xeon).", "rev-vdW-DF2 single point on a slab in VASP, with Bader's charges by critic2, 3 runs (72 atoms): 515 to 918 s each on 16 vCPUs (AMD EPYC, Intel Xeon).", "RPBE, BEEF-vdW and r²SCAN+rVV10 single points on a slab in VASP, 3 runs (72 atoms): 2,121 to 2,879 s each on 16 vCPUs (AMD EPYC, Intel Xeon).", "rev-vdW-DF2 test for spin in VASP, 3 runs (72 atoms): 5,121 to 7,163 s each on 16 vCPUs (AMD EPYC, Intel Xeon).", "rev-vdW-DF2 relaxation of a molecule, and its single points in four functionals, in VASP, 2 runs (2 to 4 atoms): 132 to 254 s each on 16 vCPUs (AMD EPYC)."]}